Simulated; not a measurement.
{"material": "GeSe on HgI₂", "family": "stacked monolayers of unlike semiconductors", "design": {"first": "HgI2", "second": "GeSe"}, "what": "The band offsets of one monolayer on another. The barrier for an electron is the second sheet's conduction edge less the first's, and for a hole the first's valence edge less the second's. Where a sheet's two faces are of different elements, the one named last faces the other sheet. A polar sheet's free structure may be given either way up. No sheet's stability was tested. Structures are Cartesian, in Å.", "method": "Each free sheet is relaxed in r²SCAN+rVV10 within its structure type, after a rough relaxation in PBEsol. Its band edges against the vacuum are HSE06's, with r²SCAN's shift by spin–orbit coupling. A slightly strained common cell, relaxed in r²SCAN+rVV10, adds the dipole that joining makes. It stands for a twisted or incommensurate stack, on which the spacing and binding depend. The sheets' mixing of states and screening of each other are left out, as are excitons, and an alloy is one ordered cell. All is in VASP, without spin polarisation.", "check_against_measurements": {"summary": "No barrier for electrons was scored against a measurement in this family. Five between dichalcogenides of Mo, W or Pt were missed by 0.07 eV on average (Baranowski 2017, Li 2021, Catanzaro 2023, Zhao 2024, Zhang 2025). The one that was found for another sheet, from MoS₂ into BN, is converted from two measurements for holes that disagree (Xing 2020, Huberich 2026), and the calculation is 1.3 eV under their mean. The barrier for holes failed its check, mostly through doubtful measurements that it missed by up to 2.8 eV, as from WSe₂ into SnS₂ (Zribi 2019). It was 0.4 to 0.5 eV too small into BN from three dichalcogenides (Ulstrup 2019, Sushko 2020, Magorrian 2022), and 0.4 too large from MoSe₂ into PbI₂ (Xiao 2020). From WS₂ into GaS it is 0.97 eV, against 0.58 for stoichiometric GaS and 0.92 for a sulphur-poor film (Lu 2021). The least change below is a guess from those misses. No binding energy was checked.", "properties": {"barrier for electrons": {"bar": "unchecked", "least_change_taken_as_resolved": "0.6 eV"}}, "failed": {"barrier for holes": "an error in a change of 1.12 eV, against a bar of 0.35 and 1.07 for predicting no change, mostly through three doubtful measurements among nine"}}, "first": {"name": "HgI2", "formula": "HgI2", "structure_type": "tetrahedra that share corners, as in red HgI₂", "edges_against_the_facing_vacuum_eV": {"r2SCAN": {"valence": -6.409, "conduction": -4.161}, "HSE06": {"valence": -6.797, "conduction": -3.962}, "HSE06_with_spin_orbit_shift": {"valence": -6.471, "conduction": -3.911}}, "edges_in_this_cell's_zone": ["0.04 Å⁻¹ from Γ", "0.04 Å⁻¹ from Γ"], "gap_eV": 2.56, "least_direct_gap_eV": 2.56, "vacuum_rise_from_far_to_facing_side_eV": -0.0, "before_relaxing": {"symbols": ["Hg", "I", "I"], "cell": [[4.357, 0.0, 0.0], [0.0, 4.357, 0.0], [0.0, 0.0, 17.43608]], "positions": [[0.0, 0.0, 8.71804], [2.1785, 0.0, 7.0], [0.0, 2.1785, 10.43608]]}, "relaxed": {"symbols": ["Hg", "I", "I"], "cell": [[4.359202, 0.0, 0.0], [0.0, 4.359202, 0.0], [0.0, 0.0, 17.593845]], "positions": [[0.0, 0.0, 8.796923], [2.179601, 0.0, 7.0], [0.0, 2.179601, 10.593845]]}}, "second": {"name": "GeSe", "formula": "GeSe", "structure_type": "puckered, like black phosphorus", "edges_against_the_facing_vacuum_eV": {"r2SCAN": {"valence": -4.908, "conduction": -3.314}, "HSE06": {"valence": -5.065, "conduction": -3.193}, "HSE06_with_spin_orbit_shift": {"valence": -5.048, "conduction": -3.229}}, "edges_in_this_cell's_zone": ["0.55 Å⁻¹ from Γ", "0.65 Å⁻¹ from Γ"], "gap_eV": 1.819, "least_direct_gap_eV": 2.076, "vacuum_rise_from_far_to_facing_side_eV": -0.0, "before_relaxing": {"symbols": ["Ge", "Se", "Ge", "Se"], "cell": [[3.96, 0.0, 0.0], [0.0, 4.368, 0.0], [0.0, 0.0, 16.544]], "positions": [[0.0, 0.17472, 9.544], [1.98, 2.00928, 9.544], [1.98, 2.35872, 7.0], [0.0, -0.17472, 7.0]]}, "relaxed": {"symbols": ["Ge", "Se", "Ge", "Se"], "cell": [[3.786147, 0.0, 0.0], [0.0, 4.580577, 0.0], [0.0, 0.0, 16.58345]], "positions": [[0.0, 0.279277, 9.58345], [1.893074, 2.011011, 9.462981], [1.893074, 2.569566, 7.0], [0.0, 4.3013, 7.120468]]}}, "alignment": "type II, with electrons in HgI₂ and holes in GeSe, 1.13 eV apart", "barriers_from_first_into_second_eV": {"electron": 0.693, "hole": -1.434}, "stack": {"principal_strains": [[0.0081, -0.006], [0.0061, -0.0079]], "spacing_A": 3.431, "rigid_binding_meV_per_A2": 12.72, "rise_of_second_sheet_by_the_dipole_eV": 0.011, "before_relaxing": {"symbols": ["Hg", "I", "I", "Hg", "I", "I", "Hg", "I", "I", "Hg", "I", "I", "Hg", "I", "I", "Hg", "I", "I", "Hg", "I", "I", "Hg", "I", "I", "Hg", "I", "I", "Hg", "I", "I", "Ge", "Se", "Ge", "Se", "Ge", "Se", "Ge", "Se", "Ge", "Se", "Ge", "Se", "Ge", "Se", "Ge", "Se", "Ge", "Se", "Ge", "Se", "Ge", "Se", "Ge", "Se", "Ge", "Se", "Ge", "Se", "Ge", "Se", "Ge", "Se", "Ge", "Se", "Ge", "Se", "Ge", "Se", "Ge", "Se", "Ge", "Se", "Ge", "Se"], "cell": [[8.784415, 0.0, 0.0], [-0.118546, 21.676705, 0.0], [0.0, 0.0, 24.074295]], "positions": [[-0.094837, 17.341364, 8.796923], [-0.082982, 15.173694, 7.0], [2.101267, 17.341364, 10.593845], [4.297371, 17.341364, 8.796923], [4.309225, 15.173694, 7.0], [6.493474, 17.341364, 10.593845], [-0.071128, 13.006023, 8.796923], [-0.059273, 10.838353, 7.0], [2.124976, 13.006023, 10.593845], [4.32108, 13.006023, 8.796923], [4.332935, 10.838353, 7.0], [6.517184, 13.006023, 10.593845], [-0.047418, 8.670682, 8.796923], [-0.035564, 6.503012, 7.0], [2.148685, 8.670682, 10.593845], [4.344789, 8.670682, 8.796923], [4.356644, 6.503012, 7.0], [6.540893, 8.670682, 10.593845], [-0.023709, 4.335341, 8.796923], [-0.011855, 2.167671, 7.0], [2.172395, 4.335341, 10.593845], [4.368498, 4.335341, 8.796923], [4.380353, 2.167671, 7.0], [6.564602, 4.335341, 10.593845], [0.0, 0.0, 8.796923], [-0.106691, 19.509035, 7.0], [2.196104, 0.0, 10.593845], [4.392207, 0.0, 8.796923], [4.285516, 19.509035, 7.0], [6.588311, 0.0, 10.593845], [8.118747, 5.841533, 14.490845], [5.618603, 5.33682, 14.611314], [5.329093, 4.856228, 17.074295], [6.03406, 2.380905, 16.953827], [5.744551, 1.900314, 14.490845], [3.244407, 1.395601, 14.611314], [2.954898, 0.915009, 17.074295], [3.541318, 20.116391, 16.953827], [7.287833, 11.753362, 14.490845], [4.787689, 11.248649, 14.611314], [4.49818, 10.768057, 17.074295], [5.203146, 8.292734, 16.953827], [4.913637, 7.812143, 14.490845], [2.413493, 7.30743, 14.611314], [2.123984, 6.826838, 17.074295], [2.82895, 4.351515, 16.953827], [2.539441, 3.870924, 14.490845], [8.823712, 3.36621, 14.611314], [8.534203, 2.885619, 17.074295], [0.454754, 0.410295, 16.953827], [8.831115, 21.60641, 14.490845], [6.330971, 21.101697, 14.611314], [6.041461, 20.621105, 17.074295], [6.746428, 18.145782, 16.953827], [6.456919, 17.665191, 14.490845], [3.956775, 17.160477, 14.611314], [3.667266, 16.679886, 17.074295], [4.372232, 14.204562, 16.953827], [4.082723, 13.723971, 14.490845], [1.582579, 13.219258, 14.611314], [1.29307, 12.738667, 17.074295], [1.998036, 10.263343, 16.953827], [1.708528, 9.782752, 14.490845], [7.992798, 9.278039, 14.611314], [7.703289, 8.797447, 17.074295], [8.408255, 6.322124, 16.953827], [3.251809, 19.6358, 14.490845], [0.751665, 19.131087, 14.611314], [0.462156, 18.650495, 17.074295], [1.167122, 16.175172, 16.953827], [0.877614, 15.694581, 14.490845], [7.161884, 15.189868, 14.611314], [6.872375, 14.709276, 17.074295], [7.577341, 12.233953, 16.953827]]}, "relaxed": {"symbols": ["Hg", "I", "I", "Hg", "I", "I", "Hg", "I", "I", "Hg", "I", "I", "Hg", "I", "I", "Hg", "I", "I", "Hg", "I", "I", "Hg", "I", "I", "Hg", "I", "I", "Hg", "I", "I", "Ge", "Se", "Ge", "Se", "Ge", "Se", "Ge", "Se", "Ge", "Se", "Ge", "Se", "Ge", "Se", "Ge", "Se", "Ge", "Se", "Ge", "Se", "Ge", "Se", "Ge", "Se", "Ge", "Se", "Ge", "Se", "Ge", "Se", "Ge", "Se", "Ge", "Se", "Ge", "Se", "Ge", "Se", "Ge", "Se", "Ge", "Se", "Ge", "Se"], "cell": [[8.784415, 0.0, 0.0], [-0.118546, 21.676705, 0.0], [0.0, 0.0, 23.678583]], "positions": [[-0.06637, 17.350739, 8.828706], [8.699633, 15.173806, 7.024797], [2.106409, 17.340578, 10.635265], [4.271283, 17.342365, 8.819047], [4.310892, 15.177808, 7.005355], [6.487038, 17.341735, 10.58959], [8.704867, 13.005139, 8.832848], [8.724026, 10.84217, 7.016818], [2.135676, 12.995284, 10.600238], [4.323212, 13.007825, 8.815151], [4.335362, 10.833855, 7.008685], [6.505789, 13.015882, 10.620861], [8.714078, 8.669723, 8.825999], [8.748578, 6.504855, 7.012836], [2.149105, 8.666184, 10.588998], [4.371297, 8.672445, 8.825437], [4.354057, 6.496911, 7.020155], [6.539259, 8.669785, 10.636396], [8.752607, 4.324226, 8.816862], [-0.00889, 2.161561, 7.0], [2.163021, 4.346692, 10.605984], [4.38377, 4.331493, 8.831999], [4.378123, 2.168467, 7.020038], [6.577353, 4.321789, 10.619135], [0.012816, 0.002815, 8.820772], [8.676907, 19.507965, 7.010588], [2.188103, 0.001957, 10.629939], [4.257801, 21.675309, 8.832075], [4.285349, 19.514262, 7.01184], [6.593956, 0.002912, 10.593098], [8.120831, 5.833458, 14.007438], [5.601963, 5.350153, 14.162271], [5.326189, 4.845453, 16.63262], [6.032744, 2.388487, 16.498135], [5.758752, 1.88973, 14.035459], [3.245076, 1.397434, 14.152539], [2.960296, 0.907071, 16.618004], [3.532229, 20.120086, 16.49296], [7.299024, 11.746206, 14.047948], [4.783364, 11.255827, 14.125487], [4.502773, 10.760057, 16.606351], [5.199718, 8.299943, 16.500786], [4.909226, 7.812902, 14.037477], [2.405049, 7.299238, 14.173372], [2.120753, 6.834848, 16.638491], [2.81743, 4.361743, 16.559152], [2.570953, 3.869789, 14.082045], [0.046331, 3.37405, 14.125631], [8.539061, 2.892403, 16.598494], [0.455518, 0.425047, 16.491308], [0.035339, 21.586013, 14.028296], [6.320401, 21.090909, 14.213848], [6.040338, 20.608293, 16.678583], [6.74918, 18.14971, 16.570696], [6.468384, 17.683316, 14.090983], [3.958974, 17.168052, 14.140995], [3.681474, 16.664836, 16.610037], [4.377615, 14.207131, 16.48881], [4.074456, 13.720318, 14.021414], [1.566136, 13.215115, 14.215173], [1.297324, 12.739126, 16.67594], [1.994629, 10.272757, 16.537151], [1.720206, 9.775261, 14.063893], [7.99042, 9.275945, 14.151775], [7.703645, 8.791109, 16.616579], [8.402715, 6.331103, 16.484023], [3.251108, 19.631209, 14.014741], [0.737914, 19.129105, 14.134906], [0.475521, 18.661225, 16.61603], [1.168192, 16.196501, 16.505337], [0.869508, 15.673732, 14.045217], [7.147132, 15.196159, 14.152851], [6.888499, 14.704059, 16.618817], [7.574197, 12.239949, 16.523648]]}}, "run_times": ["r²SCAN+rVV10 relaxation of a free sheet in VASP, on 7×7 k-points (3 atoms): 397 s on 16 vCPUs (AMD EPYC).", "r²SCAN and HSE06 bands of a free sheet in VASP, on 12×12 k-points (3 atoms): 164 s on 16 vCPUs (AMD EPYC).", "r²SCAN bands of a free sheet with spin–orbit coupling in VASP, on 36×36 k-points (3 atoms): 1,358 s on 16 vCPUs (Intel Xeon).", "r²SCAN+rVV10 relaxation of a free sheet in VASP, on 8×8 k-points (4 atoms): 1,366 s on 16 vCPUs (AMD EPYC).", "r²SCAN and HSE06 bands of a free sheet in VASP, on 12×10 k-points (4 atoms): 320 s on 16 vCPUs (AMD EPYC).", "r²SCAN bands of a free sheet with spin–orbit coupling in VASP, on 36×30 k-points (4 atoms): 1,749 s on 16 vCPUs (AMD EPYC).", "r²SCAN+rVV10 search for the stack's spacing in VASP, on 3×1 k-points (74 atoms): 2,573 s on 60 vCPUs (Intel Xeon).", "r²SCAN+rVV10 relaxation of the stack in VASP, on 3×1 k-points, 2 runs (74 atoms): 758 to 1,659 s each on 60 vCPUs (Intel Xeon).", "r²SCAN+rVV10 energy and dipole of the stack in VASP, on 3×1 k-points (74 atoms): 873 s on 60 vCPUs (Intel Xeon).", "r²SCAN+rVV10 energy and dipole of the stack's lower sheet in VASP, on 3×1 k-points (30 atoms): 233 s on 60 vCPUs (Intel Xeon).", "r²SCAN+rVV10 energy and dipole of the stack's upper sheet in VASP, on 3×1 k-points (44 atoms): 269 s on 60 vCPUs (Intel Xeon)."]}